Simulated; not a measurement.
{"formula": "NbV2Co9", "space_group": "P4/mmm", "property": "orbital make-up of the electronic states", "method": {"name": "r²SCAN, with Löwdin's projections of the states", "program": "our DFT code", "known_error": "In our tests on 61 crystals, our DFT code and VASP agreed within 0.05 eV on a centre and 1 point on a share nine times in ten, but another choice of orbitals often changes a share by 10 to 60% of itself, and typically moves a centre by 0.1 eV, or by 0.3 for an early metal's d and 0.7 for a metal's p."}, "notes": ["Our DFT code projects the states on free atoms' orbitals, made orthogonal by Löwdin's method, and our own script averages over energy, so counts and shares are approximate.", "A shell's centre is the mean energy of the middle 80% of its filled states, over all its element's atoms, and its marks are the means around their 10% and 90% points. Its count includes its share of the bonds, so a formally empty shell has one too.", "Energies are from the Fermi level, and states are counted down to −12 eV, or −17 for Nb 4d and V 3d. A shell may have gaps between its marks, so its centre is a mean and needn't be a level. Weight in a distant band can pull a mark far out, and the centre too.", "Densities of states are of both spins, and are converged to about 5%, except beside narrow peaks and in dips. Those at the Fermi level are averaged over about 0.1 eV, so beside a steep edge they take in its tail.", "The rest of the states lies in shells that aren't named, such as most elements' outer s, or in no orbital, as between the atoms. Most metals' empty p shells aren't projected on, so their neighbours' counts and shares take in part of that weight.", "The remaining notes are on the crystal's structure and ground state.", "r²SCAN puts the magnetic metals Cr, Fe and Co too low in energy beside many of their compounds, so one that has been made can seem unstable, most of all where that element is among its competing phases.", "r²SCAN can give a metal moments that are too large, or that the real one lacks, and can choose the wrong order."], "structure": {"cell": {"a": 3.575, "c": 10.522}, "sites": [["Nb", "1a", 0, 0, 0], ["V", "2g", 0, 0, 0.334], ["Co", "1c", 0.5, 0.5, 0], ["Co", "2e", 0, 0.5, 0.5], ["Co", "2h", 0.5, 0.5, 0.3381], ["Co", "4i", 0, 0.5, 0.1763]], "relaxed_in": "r²SCAN", "starting_structure": "a calculated one from the Alexandria database"}, "values": {"filled_shells": {"Nb 4d": {"electrons_per_atom": 4.4, "centre_eV": -3.48, "lower_mark_eV": -5.2, "upper_mark_eV": -1.4}, "V 3d": {"electrons_per_atom": 3.9, "centre_eV": -2.83, "lower_mark_eV": -4.8, "upper_mark_eV": -0.9}, "Co 3d": {"electrons_per_atom": 7.9, "centre_eV": -2.32, "lower_mark_eV": -4.3, "upper_mark_eV": -0.7}}, "states_at_the_fermi_level_per_eV_per_atom": 0.57, "mean_states_per_eV_per_atom_in_ranges_from_the_fermi_level": {"−1.5 to 0 eV": 1.34, "−0.3 to 0 eV": 0.74, "0 to 0.3 eV": 0.5, "0 to 1.5 eV": 1.31}, "shares_at_the_fermi_level_percent": {"Co 3d": 86, "V 3d": 6, "Nb 4d": 1, "the rest": 6}, "states_at_the_fermi_level_per_eV_per_atom_of_its_element": {"Nb 4d": 0.099, "V 3d": 0.22, "Co 3d": 0.65}}, "ground_state": {"method": "r²SCAN", "program": "our DFT code", "energy_above_hull_meV_per_atom": 48, "magnetic_order": "ferrimagnetic"}, "notes_on_the_results": {"notes": ["Within 1.5 eV of the Fermi level the density of states, per eV and atom and averaged over about 0.1 eV, is highest (2.22) at +1.00 eV. Within 1.5 eV of the Fermi level it is lowest (0.49) at +0.30 eV."]}, "run_times": {"this_property": ["Our DFT code, r²SCAN single point with density of states (12 atoms, 400 k-points, 2,268-point k-mesh for the density of states, spin-polarised): 59 s on 16 vCPUs (AMD EPYC)."]}}